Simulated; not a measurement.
{"formula": "La12Fe3In2", "space_group": "I4/mmm", "property": "altermagnetism and spin splitting", "method": {"name": "r²SCAN", "program": "dft", "known_error": "Its classing of a given order agreed with a second analysis for all 137 antiferromagnets in our tests, so it is as sure as the calculated order and structure."}, "notes": ["These values belong to the calculated collinear order, which may well not be the real one, and another order would have others.", "The remaining notes are on the crystal's structure and ground state.", "r²SCAN puts the magnetic metals Cr, Fe and Co too low in energy beside many of their compounds, so one that has been made can seem unstable, most of all where that element is among its competing phases.", "r²SCAN can give a metal moments that are too large, or that the real one lacks, and can choose the wrong order."], "structure": {"cell": {"a": 10.14, "c": 10.599}, "sites": [["La", "8h", 0.3086, 0.3086, 0], ["La", "16n", 0, 0.2428, 0.1944], ["Fe", "2a", 0, 0, 0], ["Fe", "4e", 0, 0, 0.3853], ["In", "4c", 0, 0.5, 0]], "relaxed_in": "r²SCAN", "starting_structure": "a guess, made by putting other elements into another crystal's structure, and relaxing or resizing it with learned potentials"}, "values": {"is_altermagnet": false, "largest_spin_moment_within_a_sphere_μB": 2.93}, "ground_state": {"method": "r²SCAN", "program": "dft", "energy_above_hull_meV_per_atom": 101, "magnetic_order": "antiferromagnetic"}, "notes_on_the_results": {"notes": ["In the calculated order, spins are parallel out to 6.52 Å, and opposed in all of the Fe1–Fe2 pairs at 7.27 Å and in all of the Fe2–Fe2 pairs at 7.72 Å. An element's sites are numbered as they come in the structure. The real crystal's pattern can be another.", "It isn't an altermagnet, since a translation takes one spin's atoms to the other's, which makes the two spins' bands the same at every k-point. None of the orders that were searched is one."]}}